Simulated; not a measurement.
{"formula": "Sr3Ir4Zn2", "space_group": "C2/m", "property": "orbital make-up of the electronic states", "method": {"name": "r²SCAN, with Löwdin's projections of the states", "program": "our DFT code", "known_error": "In our tests on 61 crystals, our DFT code and VASP agreed within 0.05 eV on a centre and 1 point on a share nine times in ten, but another choice of orbitals often changes a share by 10 to 60% of itself, and typically moves a centre by 0.1 eV, or by 0.3 for an early metal's d and 0.7 for a metal's p."}, "notes": ["Our DFT code projects the states on free atoms' orbitals, made orthogonal by Löwdin's method, and our own script averages over energy, so counts and shares are approximate.", "A shell's centre is the mean energy of the middle 80% of its filled states, over all its element's atoms, and its marks are the means around their 10% and 90% points. Its count includes its share of the bonds, so a formally empty shell has one too.", "In our tests against measurement (in arXiv:1505.05245 and arXiv:2007.11150), r²SCAN put the d states of Zn and Cd 1.6 to 3.2 eV too high.", "Energies are from the Fermi level, and states are counted down to −12 eV, or −17 for Zn 3d. A shell may have gaps between its marks, so its centre is a mean and needn't be a level. Weight in a distant band can pull a mark far out, and the centre too.", "Densities of states are of both spins, and are converged to about 5%, except beside narrow peaks and in dips. Those at the Fermi level are averaged over about 0.1 eV, so beside a steep edge they take in its tail.", "The rest of the states lies in shells that aren't named, such as most elements' outer s, or in no orbital, as between the atoms. Most metals' empty p shells aren't projected on, so their neighbours' counts and shares take in part of that weight.", "The empty d shell of Sr is projected on for the shares, and not for the counts.", "The d shell of Sr is wide enough to take in part of the neighbours' states, so its weight at the Fermi level can be too high.", "These states are calculated without spin–orbit coupling, which would split Ir 5d."], "caution": "The crystal's structure or ground state is in some doubt; see the notes after the results.", "values": {"filled_shells": {"Ir 5d": {"electrons_per_atom": 8.3, "centre_eV": -2.94, "lower_mark_eV": -5.1, "upper_mark_eV": -1.0}, "Zn 3d": {"electrons_per_atom": 10.0, "centre_eV": -7.42, "lower_mark_eV": -7.6, "upper_mark_eV": -6.9}}, "states_at_the_fermi_level_per_eV_per_atom": 0.64, "mean_states_per_eV_per_atom_in_ranges_from_the_fermi_level": {"−1.5 to 0 eV": 0.53, "−0.3 to 0 eV": 0.57, "0 to 0.3 eV": 0.61, "0 to 1.5 eV": 0.63}, "shares_at_the_fermi_level_percent": {"Ir 5d": 66, "Sr 4d": 17, "Zn 3d": 1, "the rest": 16}, "states_at_the_fermi_level_per_eV_per_atom_of_its_element": {"Sr 4d": 0.33, "Ir 5d": 0.96, "Zn 3d": 0.018}}, "structure": {"cell": {"a": 11.182, "b": 4.287, "c": 9.972, "beta": 121.2}, "sites": [["Sr", "2a", 0, 0, 0], ["Sr", "4i", 0.1008, 0, 0.3899], ["Ir", "4i", 0.2985, 0, 0.079], ["Ir", "4i", 0.3909, 0, 0.3724], ["Zn", "4i", 0.2284, 0, 0.7808]], "relaxed_in": "r²SCAN", "starting_structure": "a calculated one from the Alexandria database"}, "ground_state": {"method": "r²SCAN", "program": "our DFT code", "energy_above_hull_meV_per_atom": 58, "magnetic_order": "none"}, "notes_on_the_results": {"notes": ["Within 1.5 eV of the Fermi level the density of states, per eV and atom and averaged over about 0.1 eV, is highest (0.75) at −1.25 eV. Within 1.5 eV of the Fermi level it is lowest (0.36) at −0.55 eV.", "The remaining notes are on the crystal's structure and ground state.", "Another structure of this formula, one from OQMD in space group C2/m too but with its atoms arranged differently, lies 58 meV per atom below the crystal."]}, "run_times": {"this_property": ["Our DFT code, r²SCAN single point with density of states, 2 runs (9 atoms, 9×9×9 k-mesh, 17×17×17 k-mesh for the density of states): 52 s to 2.8 min each on 16 vCPUs.", "Of these, the runs added for the analysis of the shells (methods run: r²SCAN) used 14 vCPU-minutes.", "Of these, the runs added for the analysis of the Fermi level (methods run: r²SCAN) used 45 vCPU-minutes.", "A calculation may also rest on runs that weren't added for it."]}}